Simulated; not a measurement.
{"formula": "TaNb2Pd", "space_group": "P4mm", "property": "electric field gradients and quadrupole couplings", "method": {"name": "r²SCAN", "program": "our DFT code", "known_error": "In our tests on 74 crystals, 83 quadrupole couplings of various elements lay typically 10% from the measured ones, and within 25% four times in five, though small ones can be far off."}, "notes": ["The gradients are for atoms at rest. Vzz is the tensor's principal value of largest size. A coupling is the size of eQVzz/h, for the isotope's tabulated quadrupole moment Q (Stone, IAEA, INDC(NDS)-0833, 2021). A site's number counts its element's sites in the structure's order.", "Spin–orbit coupling is left out, which can move the gradients at and beside Ta. In our tests it moved some heavy elements' by next to nothing, and Bi's in Bi₂Se₃ by over half.", "The gradient at Pd is what is left of large parts that cancel. In our repeats of gradients over 0.3 × 10²¹ V/m² that passed our other checks, our DFT code's and VASP's sizes differed by over a quarter at 3 of 36 sites of Pd and 12 of 55 of Pt."], "caution": "Some of these results are doubtful; see the notes after them.", "values": {"sites": {"Ta": {"Vzz_1e21_V_per_m2": 8.52, "asymmetry": 0.0, "isotope": "181Ta", "quadrupole_coupling_size_MHz": 653, "highest_NQR_line_MHz": 140}, "Nb1": {"Vzz_1e21_V_per_m2": 3.51, "asymmetry": 0.0, "Vzz_axis": "along c (towards a neighbouring Ta)", "isotope": "93Nb", "quadrupole_coupling_size_MHz": 27.1, "highest_NQR_line_MHz": 4.52}, "Nb2": {"Vzz_1e21_V_per_m2": 7.52, "asymmetry": 0.0, "Vzz_axis": "along c (towards a neighbouring Pd)", "isotope": "93Nb", "quadrupole_coupling_size_MHz": 58.2, "highest_NQR_line_MHz": 9.7}, "Pd": {"Vzz_1e21_V_per_m2": -6.41, "asymmetry": 0.0, "isotope": "105Pd", "quadrupole_coupling_size_MHz": 102, "highest_NQR_line_MHz": 30.7}}}, "structure": {"cell": {"a": 3.311, "c": 6.292}, "sites": [["Ta", "1a", 0, 0, 0], ["Nb", "1a", 0, 0, 0.4889], ["Nb", "1b", 0.5, 0.5, 0.2464], ["Pd", "1b", 0.5, 0.5, 0.7491]], "relaxed_in": "r²SCAN", "starting_structure": "a calculated one from the Alexandria database"}, "ground_state": {"method": "r²SCAN", "program": "our DFT code", "energy_above_hull_meV_per_atom": 82, "magnetic_order": "none"}, "notes_on_the_results": {"notes": ["By Löwdin's projections, Nb1's d orbitals hold 4.25 electrons, and dxy + dx²−y² − (dxz + dyz)/2 − dz² is +0.06, with z along the axis of Vzz; Nb2's d orbitals hold 4.48 electrons, and dxy + dx²−y² − (dxz + dyz)/2 − dz² is −0.01, with z along the axis of Vzz. These counts move charge from anions to cations, so they compare only between sites with like neighbours, and to about 0.03 electron. A positive imbalance makes Vzz more positive, but uneven p orbitals, which aren't counted, often outweigh it.", "At Ta and Pd, a coarser mesh of k-points may change the gradient by up to a quarter, or by 0.04 × 10²¹ V/m² where it is small."]}, "run_times": {"this_property": ["Our DFT code, r²SCAN single point with electric field gradients (4 atoms, 14,872 k-points): 26 s on 16 vCPUs (Intel Xeon).", "Our DFT code, r²SCAN single point with electric field gradients (4 atoms, 5,776 k-points): 42 s on 4 vCPUs (Intel Xeon).", "Our DFT code, r²SCAN single point (4 atoms, 3,072 k-points): 37 s on 4 vCPUs (Intel Xeon).", "Together these used 12 vCPU-minutes."]}}